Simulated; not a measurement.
{"series": "dissociative adsorption, as the site changes (reaction: SiH₃Cl(g) → SiH₂Cl* + H*; crystal: Si; face: (110); cover of the other sites: H)", "what_changes": "the site", "about": "These values are gathered from the members' own records, and the series may have further members that aren't given here. A pair of members is compared in the methods that have both. The methods disagree on it if two put it in opposite orders, each by more than any stated margin, and it's otherwise too close to tell if one is within that margin. Signs are counted likewise. A percentage is null where the mean size is within the margin. Agreement between methods doesn't show that they're right.", "quantities": [{"quantity": "the barrier from the lowest earlier minimum on the surface to the saddle, in eV", "methods_and_checks": [{"for": ["at two bonded surface atoms (bare Si and bare Si)"], "about": "Plane-wave PAW DFT on slabs in the DFT code, with no zero-point terms. A learned potential proposed the structures, r²SCAN+rVV10 converged them, and any other method is a single point on those. This sort of step missed our check against measurements. Against 3 measured activation energies of hydrides' and HCl's sticking on Si(001) and Ge(001), with zero-point terms added and the lowest of our mechanisms for each, r²SCAN+rVV10 was off by 0.33 eV on average (98% of their mean size), and too low in each. On the same structures the error was 0.26 eV (77%) in HSE06-D3(BJ), 0.21 eV (62%) in rev-vdW-DF2, 0.19 eV (57%) in RPBE. An apparent activation energy of sticking is only a rough measure of the saddle's energy from the gas. RPBE has no dispersion term, so can put a state that dispersion binds, as it does a large adsorbed molecule, far too high. The methods' agreement is therefore also counted without it. A value “on a cluster” is a hybrid's on the slab, corrected to the named method on a cluster that is cut from it, and so isn't independent of that hybrid's."}, {"for": ["at two top atoms that face each other across a trough (bare Si and bare Si)"], "about": "Plane-wave PAW DFT on slabs in the DFT code, with no zero-point terms. A learned potential proposed the structures, r²SCAN+rVV10 converged them, and any other method is a single point on those. This sort of step missed our check against measurements. Against 3 measured activation energies of hydrides' and HCl's sticking on Si(001) and Ge(001), with zero-point terms added and the lowest of our mechanisms for each, r²SCAN+rVV10 was off by 0.33 eV on average (98% of their mean size), and too low in each. On the same structures the error was 0.26 eV (77%) in HSE06-D3(BJ), 0.21 eV (62%) in rev-vdW-DF2, 0.19 eV (57%) in RPBE. An apparent activation energy of sticking is only a rough measure of the saddle's energy from the gas. RPBE has no dispersion term, so can put a state that dispersion binds, as it does a large adsorbed molecule, far too high. The methods' agreement is therefore also counted without it."}], "members": [{"member": "at two bonded surface atoms (bare Si and bare Si)", "r²SCAN+rVV10": 0.16, "CCSD(T) on a cluster": 0.28, "HSE06-D3(BJ)": 0.19, "rev-vdW-DF2": 0.24, "RPBE": 0.19, "ωB97M-V on a cluster": 0.29}, {"member": "at two top atoms that face each other across a trough (bare Si and bare Si)", "r²SCAN+rVV10": 0.16, "HSE06-D3(BJ)": 0.12, "rev-vdW-DF2": 0.07, "RPBE": 0.32}], "agreement": {"margin": 0.03, "all methods but CCSD(T) on a cluster and RPBE and ωB97M-V on a cluster": {"on_each_member's_sign": {"agree": 2, "disagree": 0}, "on_each_pair's_order": {"agree": 0, "disagree": 0, "too_close_to_tell": 1}}, "all methods": {"on_each_member's_sign": {"agree": 2, "disagree": 0}, "on_each_pair's_order": {"agree": 0, "disagree": 1}}, "HSE06-D3(BJ) against r²SCAN+rVV10": {"on_each_member's_sign": {"agree": 2, "disagree": 0}, "on_each_pair's_order": {"agree": 0, "disagree": 0, "too_close_to_tell": 1}, "mean_difference": -0.005, "mean_absolute_difference_as_percent_of_the_mean_size": 21.9, "mean_absolute_difference_in_changes_between_members_as_percent_of_their_mean_size": null}, "rev-vdW-DF2 against r²SCAN+rVV10": {"on_each_member's_sign": {"agree": 2, "disagree": 0}, "on_each_pair's_order": {"agree": 0, "disagree": 0, "too_close_to_tell": 1}, "mean_difference": -0.005, "mean_absolute_difference_as_percent_of_the_mean_size": 53.1, "mean_absolute_difference_in_changes_between_members_as_percent_of_their_mean_size": null}, "RPBE against r²SCAN+rVV10": {"on_each_member's_sign": {"agree": 2, "disagree": 0}, "on_each_pair's_order": {"agree": 0, "disagree": 0, "too_close_to_tell": 1}, "mean_difference": 0.095, "mean_absolute_difference_as_percent_of_the_mean_size": 59.4, "mean_absolute_difference_in_changes_between_members_as_percent_of_their_mean_size": null}}}, {"quantity": "the largest rise on the whole way from the reactants to the products, any desorption included, in eV", "methods_and_checks": [{"for": ["at two bonded surface atoms (bare Si and bare Si)"], "about": "Plane-wave PAW DFT on slabs in the DFT code, with no zero-point terms. A learned potential proposed the structures, r²SCAN+rVV10 converged them, and any other method is a single point on those. This sort of step missed our check against measurements. Against 3 measured activation energies of hydrides' and HCl's sticking on Si(001) and Ge(001), with zero-point terms added and the lowest of our mechanisms for each, r²SCAN+rVV10 was off by 0.33 eV on average (98% of their mean size), and too low in each. On the same structures the error was 0.26 eV (77%) in HSE06-D3(BJ), 0.21 eV (62%) in rev-vdW-DF2, 0.19 eV (57%) in RPBE. An apparent activation energy of sticking is only a rough measure of the saddle's energy from the gas. RPBE has no dispersion term, so can put a state that dispersion binds, as it does a large adsorbed molecule, far too high. The methods' agreement is therefore also counted without it. A value “on a cluster” is a hybrid's on the slab, corrected to the named method on a cluster that is cut from it, and so isn't independent of that hybrid's."}, {"for": ["at two top atoms that face each other across a trough (bare Si and bare Si)"], "about": "Plane-wave PAW DFT on slabs in the DFT code, with no zero-point terms. A learned potential proposed the structures, r²SCAN+rVV10 converged them, and any other method is a single point on those. This sort of step missed our check against measurements. Against 3 measured activation energies of hydrides' and HCl's sticking on Si(001) and Ge(001), with zero-point terms added and the lowest of our mechanisms for each, r²SCAN+rVV10 was off by 0.33 eV on average (98% of their mean size), and too low in each. On the same structures the error was 0.26 eV (77%) in HSE06-D3(BJ), 0.21 eV (62%) in rev-vdW-DF2, 0.19 eV (57%) in RPBE. An apparent activation energy of sticking is only a rough measure of the saddle's energy from the gas. RPBE has no dispersion term, so can put a state that dispersion binds, as it does a large adsorbed molecule, far too high. The methods' agreement is therefore also counted without it."}], "members": [{"member": "at two bonded surface atoms (bare Si and bare Si)", "r²SCAN+rVV10": 0.16, "CCSD(T) on a cluster": 0.28, "HSE06-D3(BJ)": 0.19, "rev-vdW-DF2": 0.24, "RPBE": 0.32, "ωB97M-V on a cluster": 0.29}, {"member": "at two top atoms that face each other across a trough (bare Si and bare Si)", "r²SCAN+rVV10": 0.16, "HSE06-D3(BJ)": 0.12, "rev-vdW-DF2": 0.07, "RPBE": 0.45}], "agreement": {"margin": 0.03, "all methods but CCSD(T) on a cluster and RPBE and ωB97M-V on a cluster": {"on_each_member's_sign": {"agree": 2, "disagree": 0}, "on_each_pair's_order": {"agree": 0, "disagree": 0, "too_close_to_tell": 1}}, "all methods": {"on_each_member's_sign": {"agree": 2, "disagree": 0}, "on_each_pair's_order": {"agree": 0, "disagree": 1}}, "HSE06-D3(BJ) against r²SCAN+rVV10": {"on_each_member's_sign": {"agree": 2, "disagree": 0}, "on_each_pair's_order": {"agree": 0, "disagree": 0, "too_close_to_tell": 1}, "mean_difference": -0.005, "mean_absolute_difference_as_percent_of_the_mean_size": 21.9, "mean_absolute_difference_in_changes_between_members_as_percent_of_their_mean_size": null}, "rev-vdW-DF2 against r²SCAN+rVV10": {"on_each_member's_sign": {"agree": 2, "disagree": 0}, "on_each_pair's_order": {"agree": 0, "disagree": 0, "too_close_to_tell": 1}, "mean_difference": -0.005, "mean_absolute_difference_as_percent_of_the_mean_size": 53.1, "mean_absolute_difference_in_changes_between_members_as_percent_of_their_mean_size": null}, "RPBE against r²SCAN+rVV10": {"on_each_member's_sign": {"agree": 2, "disagree": 0}, "on_each_pair's_order": {"agree": 0, "disagree": 0, "too_close_to_tell": 1}, "mean_difference": 0.225, "mean_absolute_difference_as_percent_of_the_mean_size": 140.6, "mean_absolute_difference_in_changes_between_members_as_percent_of_their_mean_size": null}}}, {"quantity": "the saddle's energy from the gas, in eV", "methods_and_checks": [{"for": ["at two bonded surface atoms (bare Si and bare Si)"], "about": "Plane-wave PAW DFT on slabs in the DFT code, with no zero-point terms. A learned potential proposed the structures, r²SCAN+rVV10 converged them, and any other method is a single point on those. This sort of step missed our check against measurements. Against 3 measured activation energies of hydrides' and HCl's sticking on Si(001) and Ge(001), with zero-point terms added and the lowest of our mechanisms for each, r²SCAN+rVV10 was off by 0.33 eV on average (98% of their mean size), and too low in each. On the same structures the error was 0.26 eV (77%) in HSE06-D3(BJ), 0.21 eV (62%) in rev-vdW-DF2, 0.19 eV (57%) in RPBE. An apparent activation energy of sticking is only a rough measure of the saddle's energy from the gas. RPBE has no dispersion term, so can put a state that dispersion binds, as it does a large adsorbed molecule, far too high. The methods' agreement is therefore also counted without it. A value “on a cluster” is a hybrid's on the slab, corrected to the named method on a cluster that is cut from it, and so isn't independent of that hybrid's."}, {"for": ["at two top atoms that face each other across a trough (bare Si and bare Si)"], "about": "Plane-wave PAW DFT on slabs in the DFT code, with no zero-point terms. A learned potential proposed the structures, r²SCAN+rVV10 converged them, and any other method is a single point on those. This sort of step missed our check against measurements. Against 3 measured activation energies of hydrides' and HCl's sticking on Si(001) and Ge(001), with zero-point terms added and the lowest of our mechanisms for each, r²SCAN+rVV10 was off by 0.33 eV on average (98% of their mean size), and too low in each. On the same structures the error was 0.26 eV (77%) in HSE06-D3(BJ), 0.21 eV (62%) in rev-vdW-DF2, 0.19 eV (57%) in RPBE. An apparent activation energy of sticking is only a rough measure of the saddle's energy from the gas. RPBE has no dispersion term, so can put a state that dispersion binds, as it does a large adsorbed molecule, far too high. The methods' agreement is therefore also counted without it."}], "members": [{"member": "at two bonded surface atoms (bare Si and bare Si)", "r²SCAN+rVV10": -0.29, "CCSD(T) on a cluster": -0.11, "HSE06-D3(BJ)": -0.37, "rev-vdW-DF2": -0.17, "RPBE": 0.32, "ωB97M-V on a cluster": -0.18}, {"member": "at two top atoms that face each other across a trough (bare Si and bare Si)", "r²SCAN+rVV10": -0.08, "HSE06-D3(BJ)": -0.24, "rev-vdW-DF2": -0.18, "RPBE": 0.45}], "agreement": {"margin": 0.03, "all methods but CCSD(T) on a cluster and RPBE and ωB97M-V on a cluster": {"on_each_member's_sign": {"agree": 2, "disagree": 0}, "on_each_pair's_order": {"agree": 0, "disagree": 0, "too_close_to_tell": 1}}, "all methods": {"on_each_member's_sign": {"agree": 0, "disagree": 2}, "on_each_pair's_order": {"agree": 0, "disagree": 0, "too_close_to_tell": 1}}, "HSE06-D3(BJ) against r²SCAN+rVV10": {"on_each_member's_sign": {"agree": 2, "disagree": 0}, "on_each_pair's_order": {"agree": 1, "disagree": 0}, "mean_difference": -0.12, "mean_absolute_difference_as_percent_of_the_mean_size": 64.9, "mean_absolute_difference_in_changes_between_members_as_percent_of_their_mean_size": 38.1}, "rev-vdW-DF2 against r²SCAN+rVV10": {"on_each_member's_sign": {"agree": 2, "disagree": 0}, "on_each_pair's_order": {"agree": 0, "disagree": 0, "too_close_to_tell": 1}, "mean_difference": 0.01, "mean_absolute_difference_as_percent_of_the_mean_size": 59.5, "mean_absolute_difference_in_changes_between_members_as_percent_of_their_mean_size": 104.8}, "RPBE against r²SCAN+rVV10": {"on_each_member's_sign": {"agree": 0, "disagree": 2}, "on_each_pair's_order": {"agree": 1, "disagree": 0}, "mean_difference": 0.57, "mean_absolute_difference_as_percent_of_the_mean_size": 308.1, "mean_absolute_difference_in_changes_between_members_as_percent_of_their_mean_size": 38.1}}}, {"quantity": "the adsorption energy, in eV", "methods_and_checks": [{"for": ["at two bonded surface atoms (bare Si and bare Si)"], "about": "Plane-wave PAW DFT on slabs in the DFT code, with no zero-point terms. A learned potential proposed the structures, r²SCAN+rVV10 converged them, and any other method is a single point on those. This sort of step missed our check against measurements. Against 3 measured activation energies of hydrides' and HCl's sticking on Si(001) and Ge(001), with zero-point terms added and the lowest of our mechanisms for each, r²SCAN+rVV10 was off by 0.33 eV on average (98% of their mean size), and too low in each. On the same structures the error was 0.26 eV (77%) in HSE06-D3(BJ), 0.21 eV (62%) in rev-vdW-DF2, 0.19 eV (57%) in RPBE. An apparent activation energy of sticking is only a rough measure of the saddle's energy from the gas. RPBE has no dispersion term, so can put a state that dispersion binds, as it does a large adsorbed molecule, far too high. The methods' agreement is therefore also counted without it. A value “on a cluster” is a hybrid's on the slab, corrected to the named method on a cluster that is cut from it, and so isn't independent of that hybrid's."}, {"for": ["at two top atoms that face each other across a trough (bare Si and bare Si)"], "about": "Plane-wave PAW DFT on slabs in the DFT code, with no zero-point terms. A learned potential proposed the structures, r²SCAN+rVV10 converged them, and any other method is a single point on those. This sort of step missed our check against measurements. Against 3 measured activation energies of hydrides' and HCl's sticking on Si(001) and Ge(001), with zero-point terms added and the lowest of our mechanisms for each, r²SCAN+rVV10 was off by 0.33 eV on average (98% of their mean size), and too low in each. On the same structures the error was 0.26 eV (77%) in HSE06-D3(BJ), 0.21 eV (62%) in rev-vdW-DF2, 0.19 eV (57%) in RPBE. An apparent activation energy of sticking is only a rough measure of the saddle's energy from the gas. RPBE has no dispersion term, so can put a state that dispersion binds, as it does a large adsorbed molecule, far too high. The methods' agreement is therefore also counted without it."}], "members": [{"member": "at two bonded surface atoms (bare Si and bare Si)", "r²SCAN+rVV10": -0.45, "CCSD(T) on a cluster": -0.39, "HSE06-D3(BJ)": -0.57, "rev-vdW-DF2": -0.41, "RPBE": 0.12, "ωB97M-V on a cluster": -0.47}, {"member": "at two top atoms that face each other across a trough (bare Si and bare Si)", "r²SCAN+rVV10": -0.24, "HSE06-D3(BJ)": -0.37, "rev-vdW-DF2": -0.25, "RPBE": 0.13}], "agreement": {"margin": 0.03, "all methods but CCSD(T) on a cluster and RPBE and ωB97M-V on a cluster": {"on_each_member's_sign": {"agree": 2, "disagree": 0}, "on_each_pair's_order": {"agree": 1, "disagree": 0}}, "all methods": {"on_each_member's_sign": {"agree": 0, "disagree": 2}, "on_each_pair's_order": {"agree": 0, "disagree": 0, "too_close_to_tell": 1}}, "HSE06-D3(BJ) against r²SCAN+rVV10": {"on_each_member's_sign": {"agree": 2, "disagree": 0}, "on_each_pair's_order": {"agree": 1, "disagree": 0}, "mean_difference": -0.125, "mean_absolute_difference_as_percent_of_the_mean_size": 36.2, "mean_absolute_difference_in_changes_between_members_as_percent_of_their_mean_size": 4.8}, "rev-vdW-DF2 against r²SCAN+rVV10": {"on_each_member's_sign": {"agree": 2, "disagree": 0}, "on_each_pair's_order": {"agree": 1, "disagree": 0}, "mean_difference": 0.015, "mean_absolute_difference_as_percent_of_the_mean_size": 7.2, "mean_absolute_difference_in_changes_between_members_as_percent_of_their_mean_size": 23.8}, "RPBE against r²SCAN+rVV10": {"on_each_member's_sign": {"agree": 0, "disagree": 2}, "on_each_pair's_order": {"agree": 0, "disagree": 0, "too_close_to_tell": 1}, "mean_difference": 0.47, "mean_absolute_difference_as_percent_of_the_mean_size": 136.2, "mean_absolute_difference_in_changes_between_members_as_percent_of_their_mean_size": 95.2}}}, {"quantity": "the reaction energy, in eV", "methods_and_checks": [{"for": ["at two bonded surface atoms (bare Si and bare Si)"], "about": "Plane-wave PAW DFT on slabs in the DFT code, with no zero-point terms. A learned potential proposed the structures, r²SCAN+rVV10 converged them, and any other method is a single point on those. This sort of step missed our check against measurements. Against 3 measured activation energies of hydrides' and HCl's sticking on Si(001) and Ge(001), with zero-point terms added and the lowest of our mechanisms for each, r²SCAN+rVV10 was off by 0.33 eV on average (98% of their mean size), and too low in each. On the same structures the error was 0.26 eV (77%) in HSE06-D3(BJ), 0.21 eV (62%) in rev-vdW-DF2, 0.19 eV (57%) in RPBE. An apparent activation energy of sticking is only a rough measure of the saddle's energy from the gas. RPBE has no dispersion term, so can put a state that dispersion binds, as it does a large adsorbed molecule, far too high. The methods' agreement is therefore also counted without it. A value “on a cluster” is a hybrid's on the slab, corrected to the named method on a cluster that is cut from it, and so isn't independent of that hybrid's."}, {"for": ["at two top atoms that face each other across a trough (bare Si and bare Si)"], "about": "Plane-wave PAW DFT on slabs in the DFT code, with no zero-point terms. A learned potential proposed the structures, r²SCAN+rVV10 converged them, and any other method is a single point on those. This sort of step missed our check against measurements. Against 3 measured activation energies of hydrides' and HCl's sticking on Si(001) and Ge(001), with zero-point terms added and the lowest of our mechanisms for each, r²SCAN+rVV10 was off by 0.33 eV on average (98% of their mean size), and too low in each. On the same structures the error was 0.26 eV (77%) in HSE06-D3(BJ), 0.21 eV (62%) in rev-vdW-DF2, 0.19 eV (57%) in RPBE. An apparent activation energy of sticking is only a rough measure of the saddle's energy from the gas. RPBE has no dispersion term, so can put a state that dispersion binds, as it does a large adsorbed molecule, far too high. The methods' agreement is therefore also counted without it."}], "members": [{"member": "at two bonded surface atoms (bare Si and bare Si)", "r²SCAN+rVV10": -2.42, "CCSD(T) on a cluster": -2.43, "HSE06-D3(BJ)": -2.52, "rev-vdW-DF2": -2.19, "RPBE": -1.63, "ωB97M-V on a cluster": -2.43}, {"member": "at two top atoms that face each other across a trough (bare Si and bare Si)", "r²SCAN+rVV10": -2.42, "HSE06-D3(BJ)": -2.6, "rev-vdW-DF2": -2.41, "RPBE": -1.82}], "agreement": {"margin": 0.03, "all methods but CCSD(T) on a cluster and RPBE and ωB97M-V on a cluster": {"on_each_member's_sign": {"agree": 2, "disagree": 0}, "on_each_pair's_order": {"agree": 0, "disagree": 0, "too_close_to_tell": 1}}, "all methods": {"on_each_member's_sign": {"agree": 2, "disagree": 0}, "on_each_pair's_order": {"agree": 0, "disagree": 0, "too_close_to_tell": 1}}, "HSE06-D3(BJ) against r²SCAN+rVV10": {"on_each_member's_sign": {"agree": 2, "disagree": 0}, "on_each_pair's_order": {"agree": 0, "disagree": 0, "too_close_to_tell": 1}, "mean_difference": -0.14, "mean_absolute_difference_as_percent_of_the_mean_size": 5.8, "mean_absolute_difference_in_changes_between_members_as_percent_of_their_mean_size": null}, "rev-vdW-DF2 against r²SCAN+rVV10": {"on_each_member's_sign": {"agree": 2, "disagree": 0}, "on_each_pair's_order": {"agree": 0, "disagree": 0, "too_close_to_tell": 1}, "mean_difference": 0.12, "mean_absolute_difference_as_percent_of_the_mean_size": 5.0, "mean_absolute_difference_in_changes_between_members_as_percent_of_their_mean_size": null}, "RPBE against r²SCAN+rVV10": {"on_each_member's_sign": {"agree": 2, "disagree": 0}, "on_each_pair's_order": {"agree": 0, "disagree": 0, "too_close_to_tell": 1}, "mean_difference": 0.695, "mean_absolute_difference_as_percent_of_the_mean_size": 28.7, "mean_absolute_difference_in_changes_between_members_as_percent_of_their_mean_size": null}}}]}